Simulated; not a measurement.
{"formula": "KEuS2", "space_group": "R-3m", "property": "magnetic moments under pressure", "method": {"name": "r²SCAN+rVV10, from cells of slightly less and more volume with the shape and atoms relaxed, at 0 K", "program": "dft", "known_error": "In our tests of r²SCAN on three strongly magnetic metals, the net moment's fall with pressure was within 12% of the measured one in two of them, but three times too small in YFe₂, and in 29 crystals whose d ln m/d ln V was 1 or more, another meta-GGA found no magnetic order in half, and typically differed by a factor of two in the rest."}, "notes": ["The remaining notes are on the crystal's structure and ground state.", "r²SCAN can make the volume of a compound of divalent Eu 5% too small. It also binds trivalent Eu too weakly, by about 0.6 eV for each Eu atom beyond its usual error, in our test against measurement."], "caution": "The crystal's structure or ground state is in some doubt; see the notes after the results.", "structure": {"cell": {"a": 4.16, "c": 21.511}, "sites": [["K", "3a", 0, 0, 0], ["Eu", "3b", 0, 0, 0.5], ["S", "6c", 0, 0, 0.2352]], "relaxed_in": "r²SCAN+rVV10", "starting_structure": "a measured one from the Crystallography Open Database"}, "values": {"log_moment_slope_with_log_volume": 0.11, "hydrostatic_bulk_modulus_GPa": 41.4}, "ground_state": {"method": "r²SCAN+rVV10", "program": "dft", "energy_above_hull_meV_per_atom": 20, "magnetic_order": "ferromagnetic", "kind_of_order_is_decided_in_this_method": false}, "notes_on_the_results": {"notes": ["With 2% less and more volume (steps of 0.02 in ln V), and the shape and atoms relaxed, in the same magnetic order, the pressure changes by +0.87 and −0.79 GPa, which is a bulk modulus of 41.4 GPa. Each 1% of volume changes a by 0.29% and c by 0.42%.", "The integral of the spin density's size, which is 1.72 μB per atom, changes by −0.22% when squeezed and by +0.22% when stretched, so d ln m/d ln V is 0.11. The net moment doesn't change.", "The remaining notes are on the crystal's structure and ground state.", "Its Eu has a moment of about 6 μB, which marks it as trivalent, or nearly so. The real trivalent ion has no moment in its ground state, since its orbital moment, which is left out here, cancels its spin. r²SCAN+rVV10 also puts its one empty majority-spin 4f level at or just above the Fermi level, which closes any real gap or makes it far too narrow.", "The magnetic order is undecided, since the lowest states are too close to rank with confidence.", "r²SCAN puts europium's filled 4f states too high, which often closes a gap, and then makes its magnetic order unreliable. In that functional the crystal's electrons nearly fill whole bands, so the real one may well be a semiconductor.", "r²SCAN+rVV10 can choose the wrong magnetic order in a metal."]}, "run_times": {"this_property": ["r²SCAN+rVV10 relaxation in a fixed cell, 5 runs (4 atoms, 2,048 k-points, spin-polarised): from 14 s (1 step) to 23 s (3 steps) on 16 vCPUs (AMD EPYC), summing to 87 s."]}}